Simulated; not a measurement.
{"formula": "Hf2N2S", "space_group": "Immm", "property": "point defect", "of": {"defect": "Al on Hf's site"}, "method": {"name": "HSE06 supercell at one k-point, with the atoms held where r²SCAN left them after a search in PBEsol, and corrected for its size", "program": "VASP 6.6.1, with our DFT code for the band gap and the permittivities, and pydefect 0.10.1 for the correction"}, "notes": ["Charges from +3 to −1 were calculated, in a supercell of 60 atoms whose images lie 10.7 Å apart. There, at one mean-value k-point, away from Γ, VASP relaxed 17 defect structures with PBEsol, and then, with r²SCAN, the best at each charge that the defect held. A relaxation stops, often at its first step in the second functional, once it is predicted to gain under 4 meV more in the first or 8 meV in the second, and that gain is counted. One that runs out of steps may have up to 50 meV left. The size correction (after Kumagai and Oba) uses a static permittivity of 11 to 45 by axis.", "VASP then ran HSE06 on four of the defect's structures and on the perfect cell, with the atoms held. Those are the states that were stable in r²SCAN or might become so, and the hybrid hasn't tested any other charge. The valence-band top is the perfect cell's highest level, moved by r²SCAN's step from its k-point to the true top, and the gap of 3.2 eV is HSE06's by our DFT code. These values leave out spin–orbit coupling, which hardly changes the ground state's gap.", "This Al has no valence electron left to give once the defect's charge is −1, so at +3 the further holes are on the host's atoms. Only the nearest neighbours are listed, so longer bonds may be left out.", "The remaining notes are on the crystal's structure and ground state.", "A real form can lie above another if it is made at high pressure or temperature. DFT can also misrank two forms, as r²SCAN puts rutile above anatase, and hcp Co above bcc.", "The gap in r²SCAN is typically 20 to 30% too narrow, by our tests."], "caution": "Some of these results are doubtful; see the notes after them.", "structure": {"cell": {"a": 3.504, "b": 4.13, "c": 11.454}, "sites": [["Hf", "4i", 0, 0, 0.174], ["N", "4j", 0.5, 0, 0.2786], ["S", "2b", 0, 0.5, 0.5]], "relaxed_in": "r²SCAN", "starting_structure": "a calculated one from the Materials Project"}, "values": {"host_band_gap_eV": 3.2, "stable_charges": [3, -1], "further_charges_may_be_stable": true, "transition_levels": [{"charges": "+3/-1", "above_valence_band_eV": 0.33, "below_conduction_band_eV": 2.88}]}, "ground_state": {"method": "r²SCAN", "program": "our DFT code", "energy_above_hull_meV_per_atom": 44, "magnetic_order": "none"}, "notes_on_the_results": {"notes": ["As the Fermi level rises through the gap, the defect's charge goes from +3 to −1. (+3/−1) lies 0.33 eV above the valence-band top and 2.88 eV below the conduction-band bottom. It takes more than one electron at once (negative U), and there the charge +2 lies 0.02 eV higher, +1 lies 0.73 eV higher and 0 lies 0.31 eV higher by a hydrogen-like estimate.", "Counting from the valence-band top, the study from r²SCAN's energies, in the same gap, has (+3/−1) at 0.24 eV.", "At a charge of −1, it has 4 N at 1.95 to 2.02 Å, where Hf had 4 N at 2.13 Å and 2 S at 2.65 Å (of which 2 S are now 2.95 Å away), and lies 0.4 Å off the site. At a charge of +3, it has 3 N at 1.85 to 1.97 Å and 2 S at 2.27 to 2.67 Å, where Hf had 4 N at 2.13 Å and 2 S at 2.65 Å (of which 1 N is now 2.67 Å away), and lies 0.6 Å off the site, and one N atom has moved 1.5 Å off its site, and two N have formed a bond of 1.30 Å.", "At a charge of +3, HSE06 leaves a force of 2.4 eV/Å, net of any in the perfect cell, on an atom, so that state might gain up to some tenths of an eV by relaxing.", "HSE06 often makes so wide a gap too narrow, by a few tenths of an eV or, in the widest, by over 2 eV, so levels may lie further from one edge or both than is given, and one just inside the true gap may be missed.", "The remaining notes are on the crystal's structure and ground state.", "The crystal lies 44 meV per atom above another structure of this formula, one built by analogy with a form of Zr₂N₂S, in space group P6_3/mmc."], "on_the_method": {"known_error": "Only two deep acceptors' levels were checked, which were 0.06 and 0.13 eV deeper than measured."}}, "run_times": {"this_property": ["Our DFT code, r²SCAN single point (5 atoms, 144 k-points): 6 s on 4 vCPUs (AMD EPYC).", "Our DFT code, HSE06 single point with band energies (5 atoms, 144 k-points, bands at 3 k-points): 44 s on 16 vCPUs (AMD EPYC).", "Our DFT code, r²SCAN single point with band energies (5 atoms, 243 k-points, bands at 4 k-points): 6 s on 4 vCPUs (AMD EPYC).", "Our DFT code, r²SCAN DFPT Γ-point phonons, permittivity and Born charges with their ground state (5 atoms, 200 k-points, further k-points of its own for the field's response): 25 s on 16 vCPUs (AMD EPYC).", "pydefect, finite-size charge corrections, 27 runs: 2 to 6 s each on 4 vCPUs, summing to 69 s.", "Its runs, timed or not, include those on the perfect crystal, and the semilocal search for the defect's structures."]}}